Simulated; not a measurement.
{"formula": "WOF4", "space_group": "P-1", "property": "a calculation that gave no result", "of": "relaxed structure and ground state", "method": {"name": "AM05", "program": "VASP 6.6.1", "in_general": "The crystal is relaxed with density functional theory in VASP, a plane-wave PAW code, using AM05, a GGA functional, with spin. DFT starts from a learned potential's guess (PET-MAD or PET-OMat) where that lies near the starting structure, and from the starting structure too where the guess goes far. A few collinear magnetic orders are tried wherever a moment survives, and the relaxation keeps the starting symmetry unless such an order lowers it. All this is at 0 K, for perfectly ordered crystals, without zero-point energy, spin–orbit coupling, a Hubbard U or long-range dispersion forces. VASP gives the energies, forces and stresses, and our own optimiser moves the atoms and the cell, with the stress corrected for the finite cutoff.", "caveats": ["The real crystal has rings of four W joined through F, with O and F mixed on outer sites. This is an ordered model of it, in P-1."]}, "notes": ["Its times may leave out other runs that it had begun."], "structure": {"relaxed_in": null, "starting_structure": "a guess, made by exchanging O and F in an entry of the Crystallography Open Database", "before_relaxation": {"space_group": "P-1", "cell": {"a": 5.15, "b": 8.676, "c": 8.676, "alpha": 112.42, "beta": 93, "gamma": 93}, "sites": [["W", "2i", 0, 0.2059, 0.2941], ["W", "2i", 0.2649, 0.7368, 0.2368], ["O", "2i", 0.1081, 0.1684, 0.1078], ["O", "2i", 0.3448, 0.5554, 0.228], ["F", "2i", 0.0782, 0.3331, 0.8331], ["F", "2i", 0.1081, 0.6078, 0.6684], ["F", "2i", 0.1285, 0.7816, 0.4734], ["F", "2i", 0.1285, 0.9734, 0.2816], ["F", "2i", 0.3103, 0.2844, 0.4224], ["F", "2i", 0.3103, 0.9224, 0.7844], ["F", "2i", 0.3448, 0.728, 0.0554], ["F", "2i", 0.4419, 0.1355, 0.6355]]}}, "notes_on_the_results": {"notes": ["The electrons did not reach self-consistency."]}, "run_times": {"this_calculation": ["The learned potential PET-MAD, first guess at the structure, which DFT may not use (24 atoms): 15 s on 4 vCPUs (AMD EPYC).", "VASP, AM05 single point, 2 runs (24 atoms, 16 k-points, spin-polarised, light settings): 11 to 20 min each on 32 vCPUs.", "The learned potential PET-OMat, finite-difference Hessian to precondition DFT's relaxation, 2 runs (24 atoms): 12 to 13 s each on 4 vCPUs (AMD EPYC).", "VASP, AM05 relaxation, with its SCF unconverged, 4 runs (24 atoms): from 41 min (12 k-points) to 4.0 h (16 k-points) on 32 vCPUs, summing to 8.6 h.", "VASP, check of an input that wasn't run, unfinished, 2 runs: 2 to 3 s each on 32 vCPUs (Intel Xeon).", "Together these used 292 vCPU-hours."]}}